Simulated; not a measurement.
{"formula": "Sc4PBr5", "space_group": "C2/m", "property": "relaxed structure and formation energy", "method": {"name": "r²SCAN+rVV10", "program": "dft"}, "notes": ["A learned potential took the relaxation's first steps, and DFT finished it. No distortion of lower symmetry was looked for, except any that an order of spins or orbitals brings, so the crystal may be unstable against one.", "The hull is built from a list of measured and predicted phases of these elements, in the same method. Most of those were relaxed by a learned potential and then loosely by DFT, which in a few left the potential's cell as it was.", "In our tests the cohesive energies of 22 transition metals missed by 0.4 eV per atom on average, and a compound carries its elements' errors in proportion.", "The states at the Fermi level are averaged over about 0.1 eV.", "A label such as Sc1 counts that element's sites, in the structure's order.", "Our list of phases has no other structure of this formula, so none was compared."], "values": {"formation_energy_eV_per_atom": -1.744, "energy_above_hull_meV_per_atom": 13, "cohesive_energy_eV_per_atom": 4.53, "band_gap_eV": 0.0, "states_at_fermi_level_per_eV_per_atom": 0.34, "unenhanced_sommerfeld_coefficient_mJ_per_K2_per_mol_of_atoms": 0.79, "density_g_per_cm3": 4.23, "volume_Å3_per_atom": 23.97, "magnetic_order": "none", "dimensions_of_bonding": 3, "is_polar": false, "nearest_neighbours_Å": {"Sc–P": 2.43, "Sc–Br": 2.71}, "neighbours": {"Sc1": "1 P at 2.43 Å, 5 Br (2 at 2.71, 2 at 2.76 and 1 at 2.98 Å) and 4 Sc (2 at 3.46 and 2 at 3.53 Å) [ScPBr₅ octahedron, angles 81 to 98°]", "Sc2": "2 P at 2.51 Å, 4 Br (1 at 2.76, 1 at 2.86 and 2 at 2.90 Å) and 5 Sc (1 at 3.32, 2 at 3.46 and 2 at 3.53 Å) [ScP₂Br₄ octahedron, angles 81 to 97°]", "P": "6 Sc (2 at 2.43 and 4 at 2.51 Å)", "Br1": "4 Sc at 2.90 Å", "Br2": "4 Sc (2 at 2.76, 1 at 2.86 and 1 at 2.98 Å)", "Br3": "3 Sc (2 at 2.71 and 1 at 2.76 Å)"}, "lowest_mixture_of_other_formulas": [{"formula": "Sc4PBr6", "space_group": "Pbam", "share_of_atoms": 0.825, "formation_energy_eV_per_atom": -1.846, "structure_is_by_analogy": true}, {"formula": "Sc2PBr2", "space_group": "R-3m", "share_of_atoms": 0.125, "formation_energy_eV_per_atom": -1.879, "structure_is_from": "Alexandria"}, {"formula": "Sc", "share_of_atoms": 0.05}], "energy_above_that_mixture_meV_per_atom": 13}, "structure": {"cell": {"a": 16.909, "b": 3.774, "c": 7.716, "beta": 103.22}, "sites": [["Sc", "4i", 0.1476, 0, 0.0786], ["Sc", "4i", 0.4988, 0, 0.7845], ["P", "2a", 0, 0, 0], ["Br", "2c", 0, 0, 0.5], ["Br", "4i", 0.3284, 0, 0.1659], ["Br", "4i", 0.3323, 0, 0.6628]], "relaxed_in": "r²SCAN+rVV10", "before_relaxation": {"source": "a calculated one from the Alexandria database", "space_group": "C2/m", "cell": {"a": 17.24, "b": 3.801, "c": 7.846, "beta": 102.7}, "sites": [["Sc", "4i", 0.1453, 0, 0.0758], ["Sc", "4i", 0.4994, 0, 0.7874], ["P", "2a", 0, 0, 0], ["Br", "2c", 0, 0, 0.5], ["Br", "4i", 0.3291, 0, 0.1627], ["Br", "4i", 0.3351, 0, 0.6695]]}}, "notes_on_the_results": {"notes": ["Through its 1 P and 5 Br, Sc1 shares edges with 8 Sc, and corners with 2 Sc (Sc–P/Br–Sc 175 to 180°). Through its 2 P and 4 Br, Sc2 shares edges with 8 Sc, and corners with 5 Sc (Sc–P/Br–Sc 175 to 180°).", "The formation energy is relative to hcp Sc (ferromagnetic in r²SCAN+rVV10, unlike the real metal; the moments lower that metal by about 40 meV per Sc atom), black P (measured enthalpies usually start from red P or else from white P, which lies higher) and solid Br₂.", "The relaxed crystal is itself among the listed phases, one from Alexandria.", "No lower state came from starting with parallel or opposed spins."], "on_the_method": {"known_error": "On compounds with a large volume per atom in our tests, it missed measured formation enthalpies by 0.06 eV per atom and volumes by 1.7% on average. Its competing phases and elements may have used any of our builds. Put on one zero, their energies agreed within 0.13 meV per atom in nine of ten, but about one magnetic run in fifty ended in another state."}}, "run_times": {"relaxation_and_ground_state": ["The learned potential PET-MAD, first guess at the structure, which DFT may not use (10 atoms): 10 s on 4 vCPUs (AMD EPYC).", "r²SCAN+rVV10 single point, 4 runs (10 atoms): from 12 s (96 k-points, light settings) to 22 s (120 k-points, light settings) on 4 vCPUs (Intel Xeon), summing to 73 s.", "r²SCAN+rVV10 single point, 9 runs: from 7 s (10 atoms, 96 k-points, spin-polarised, light settings) to 26 s (20 atoms, 60 k-points, spin-polarised, light settings) on 16 vCPUs (Intel Xeon), summing to 2.2 min.", "r²SCAN+rVV10 relaxation (10 atoms, 160 k-points, 5 steps): 12 s on 16 vCPUs (Intel Xeon).", "r²SCAN+rVV10 single point with band energies (10 atoms, 192 k-points, bands at 282 k-points): 20 s on 16 vCPUs (Intel Xeon).", "Together these used 50 vCPU-minutes."]}}